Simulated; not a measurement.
{"formula": "Au6SnSb2", "space_group": "Fdd2", "property": "electric field gradients and quadrupole couplings", "method": {"name": "r²SCAN", "program": "dft", "known_error": "These runs use's own PAW data, which differ from the ground state's."}, "notes": ["The gradients are for atoms at rest. Vzz is the tensor's principal value of largest size. A coupling is the size of eQVzz/h, for the isotope's tabulated quadrupole moment Q (Stone, IAEA, INDC(NDS)-0833, 2021). A site's number counts its element's sites in the structure's order.", "Spin–orbit coupling is left out, which can move the gradients at and beside Au, Sn and Sb. In our tests it moved some heavy elements' by next to nothing, and Bi's in Bi₂Se₃ by over half."], "caution": "Some of these results are doubtful; see the notes after them.", "structure": {"cell": {"a": 12.511, "b": 17.987, "c": 7.014}, "sites": [["Au", "16b", 0.0312, 0.0933, 0], ["Au", "16b", 0.0688, 0.1616, 0.3569], ["Au", "16b", 0.1009, 0.0385, 0.6384], ["Sn", "8a", 0, 0, 0.3044], ["Sb", "16b", 0.0058, 0.3066, 0.2189]], "relaxed_in": "r²SCAN", "starting_structure": "a calculated one from the Alexandria database"}, "values": {"sites": {"Au1": {"Vzz_1e21_V_per_m2": 15.8, "asymmetry": 0.81, "Vzz_axis": "at 68° to its shortest bond (to Sb)", "isotope": "197Au", "quadrupole_coupling_size_MHz": 209, "highest_NQR_line_MHz": 115}, "Au2": {"Vzz_1e21_V_per_m2": -9.21, "asymmetry": 0.94, "Vzz_axis": "at 29° to its shortest bond (to Sb)", "isotope": "197Au", "quadrupole_coupling_size_MHz": 122, "highest_NQR_line_MHz": 69.3}, "Au3": {"Vzz_1e21_V_per_m2": 11.9, "asymmetry": 0.17, "Vzz_axis": "at 76° to its shortest bond (to Sn)", "isotope": "197Au", "quadrupole_coupling_size_MHz": 157, "highest_NQR_line_MHz": 79.1}, "Sn": {"Vzz_1e21_V_per_m2": 22.0, "asymmetry": 0.56}, "Sb": {"Vzz_1e21_V_per_m2": 7.29, "asymmetry": 0.54, "isotope": "121Sb", "quadrupole_coupling_size_MHz": 95.8, "highest_NQR_line_MHz": 27.3}}}, "ground_state": {"method": "r²SCAN", "program": "dft", "energy_above_hull_meV_per_atom": 69, "magnetic_order": "none"}, "notes_on_the_results": {"notes": ["By Löwdin's projections in the DFT code, Au1's d orbitals hold 9.68 electrons, and dxy + dx²−y² − (dxz + dyz)/2 − dz² is −0.09, with z along the axis of Vzz; Au2's d orbitals hold 9.70 electrons, and dxy + dx²−y² − (dxz + dyz)/2 − dz² is +0.02, with z along the axis of Vzz; Au3's d orbitals hold 9.71 electrons, and dxy + dx²−y² − (dxz + dyz)/2 − dz² is −0.06, with z along the axis of Vzz. These counts move charge from anions to cations, so they compare only between sites with like neighbours, and to about 0.03 electron. A positive imbalance makes Vzz more positive, but uneven p orbitals, which aren't counted, often outweigh it.", "The gradient at Au1, Au2 and Au3 is less sure than the known error says. Those of linear gold(I) were 11 to 38% too small, and those of square-planar gold(III) up to 1.9 mm/s off, most of all where the measured one is near zero.", "At Sn and Sb, a coarser mesh of k-points may change the gradient by up to a quarter, or by 0.04 × 10²¹ V/m² where it is small.", "Where the asymmetry is near 1, Vzz's sign and axis say little."]}, "run_times": {"this_property": ["r²SCAN single point with electric field gradients (18 atoms, 500 k-points): 1.7 min on 16 vCPUs (Intel Xeon).", "r²SCAN single point with electric field gradients on a coarser k-mesh as a check (18 atoms, 240 k-points): 4.1 min on 4 vCPUs (Intel Xeon).", "r²SCAN single point (18 atoms, 240 k-points): 26 s on 16 vCPUs (AMD EPYC).", "Together these used 50 vCPU-minutes."]}}